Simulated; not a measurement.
{"formula": "CaAgIrF6", "space_group": "P-31c", "property": "refractive index and optical absorption", "method": {"name": "r²SCAN with spin–orbit coupling, by independent particles, with the shift that would give HSE06's gap without the coupling, and without excitons, local fields or phonons", "program": "dft", "known_error": "In our tests it missed 15 measured gaps of compounds of Tl, Pb or Bi by 0.4 eV on average, mostly too low, and eight refractive indices were 4% too high."}, "notes": ["Each transition is smeared by 0.1 eV, which limits how well an onset is placed.", "If this gap lies between the filled and the empty d levels of Ir, excitations within that shell can absorb light far below it.", "The onsets share the error of HSE06's gap. We have no test on such crystals, and in our tests on nine compounds of Pd, Pt or Ir without moments, none an oxide, fluoride or chloride, HSE06 missed the measured gap by 0.3 eV on average, either way.", "The remaining notes are on the crystal's structure and ground state.", "r²SCAN puts Cu's and Ag's filled d levels too high, so such a compound's gap is typically 1 to 2 eV too narrow, and can close.", "With spin–orbit coupling a gap in r²SCAN is usually too narrow, so it needn't be nearer the real one than the gap without."], "structure": {"cell": {"a": 5.784, "c": 9.377}, "sites": [["Ag", "2b", 0, 0, 0], ["Ca", "2c", "1/3", "2/3", 0.25], ["Ir", "2d", "2/3", "1/3", 0.25], ["F", "12i", 0.0327, 0.3747, 0.636]], "relaxed_in": "r²SCAN", "starting_structure": "a calculated one from the Alexandria database"}, "values": {"refractive_index_at_long_wavelengths": 1.62, "electronic_permittivity": 2.61, "refractive_index_at_589_nm": 1.64, "refractive_index_at_589_nm_by_polarisation": {"across c": 1.65, "along c": 1.61}, "birefringence_at_long_wavelengths": 0.035, "birefringence_at_589_nm": 0.036, "abbe_number": 41, "onset_of_direct_absorption_at_1_per_μm_eV": 3.91, "onset_above_band_gap_eV": 0.35, "onset_of_direct_absorption_at_10_per_μm_eV": 5.45, "direct_absorption_at_589_nm_per_μm": 0, "efficiency_of_an_ideal_solar_cell_0.5_μm_thick_by_direct_absorption_percent": 0.2}, "ground_state": {"method": "r²SCAN", "program": "dft", "energy_above_hull_meV_per_atom": 74, "magnetic_order": "none"}, "notes_on_the_results": {"notes": ["Every transition is moved up by 1.50 eV, which without the coupling would make the least direct gap 3.91 eV, as in HSE06. The coupling narrows r²SCAN's least direct gap by 0.35 eV, to 2.05 eV, which the shift makes 3.56 eV. It narrows r²SCAN's band gap by 0.35 eV, and the same change turns the 3.91 eV in HSE06 into 3.56 eV.", "Direct absorption that is under 1 per μm, but can still matter in a thick piece, begins at the least direct gap of 3.56 eV.", "The polarisations' onsets lie close together: their spread, from where one reaches 1 per μm to where all do, is 0.01 eV.", "Up to 11 eV, the mean ε₂, smoothed by 0.1 eV, has peaks of 1.3 at 5.7 eV and 4.3 at 10.2 eV.", "Without the coupling, by the same functional and shift, absorption would reach 1 per μm at 4.18 eV, which is 0.27 eV above its band gap of 3.91 eV; the index at 589 nm would be 1.64; the Abbe number would be 40.2; a film's efficiency would be 0.0%."]}, "run_times": {"this_property": ["r²SCAN single point (18 atoms, 48 k-points): 10 s on 4 vCPUs (AMD EPYC).", "HSE06 single point with band energies (18 atoms, 48 k-points, bands at 4 k-points): 34 s on 16 vCPUs (AMD EPYC).", "r²SCAN+SOC single point with band energies (18 atoms, 48 k-points, with a search for the band edges over many further k-points): 11 s on 16 vCPUs (AMD EPYC).", "r²SCAN+SOC single point with independent-particle optics (18 atoms, 48 k-points, 3,072-point k-mesh for the optics, 330 bands): 14 min on 16 vCPUs (AMD EPYC).", "r²SCAN single point with independent-particle optics (18 atoms, 48 k-points, 3,072-point k-mesh for the optics, 165 bands): 68 s on 16 vCPUs (AMD EPYC).", "r²SCAN single point with independent-particle optics (18 atoms, 75 k-points, 165 bands, k·p interpolation between the k-points): 68 s on 4 vCPUs (AMD EPYC).", "Together these used 4.4 vCPU-hours."]}}